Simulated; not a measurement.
{"property": "adsorption energy", "adsorbate": "H2", "adsorbate_name": "hydrogen", "adsorbate_formula": "H2", "surface": "bare rutile SnO₂(110)", "series": ["Adsorption of light diatomic gases on bare rutile SnO₂(110), changing the molecule", "Adsorption of H2 on bare oxides, changing the oxide", "Adsorption of H2 on rutile SnO₂(110), changing how the surface is ended"], "definition": "The energy of the slab with one adsorbate, less those of the relaxed clean slab and the free adsorbate, so that a negative one means binding. It has no zero-point, thermal or spin–orbit term.", "method": "Plane-wave PAW DFT, with a dipole correction and Gaussian smearing of 0.01 eV, extrapolated to none. r²SCAN+rVV10 relaxed the slabs at a cutoff of 570 eV with the Γ point. rev-vdW-DF2, RPBE-D3, HSE06-D3 and ωB97M-V are self-consistent single points on those structures, at 510 eV (570 for ωB97M-V). D3 is the dftd3 library's, with zero damping for RPBE and Becke–Johnson damping for HSE06. The free adsorbate is in a box, at Γ. The DFT code's cutoffs are the middle of a smooth edge, and its single points have its search for lower electronic states. The slab's runs have no spin, and that with the adsorbate was tested for a magnetic state.", "slab": "The slab was cut from the bulk crystal, with 4 trilayers, of which the lowest 2 are held. Its back is bare and relaxed. Its cell has 96 O and 48 Sn, and one adsorbate on one side, which is 0.78 per nm².", "search": "The learned potential PET-MAD with D3 proposed poses from 80 starts and 24 further moves, and a second search proposed other sites for a product. DFT took a few steps in 10 trials, and went on to relax 4. The search was for the whole molecule, and didn't look for its reactions, whose products may lie much lower. Starts were put in contact, so a barrier may lie between the gas and a structure here.", "known_errors": "Against 25 measured energies of small molecules on bare MgO, TiO₂ and ZnO, r²SCAN+rVV10 passed our check. It missed them by 0.12 eV on average (20% of their mean), always binding too strongly, and changes between like cases by 0.08 eV (23%). The other methods' errors in the energies were 9% in rev-vdW-DF2, 17% in RPBE-D3, 24% in HSE06-D3 and 19% in ωB97M-V. In 76 adsorptions of molecules on silicon and, less often, its oxide and nitride, mostly weak ones, the mean differences from our values corrected to CCSD(T) were 8% (0.05 eV) for r²SCAN+rVV10, 10% for rev-vdW-DF2, 12% for ωB97M-V, 15% for RPBE-D3 and 17% for HSE06-D3. In 70 random cases, two searches that were at least as thorough as this one differed by over 0.05 eV in five (by up to 1.2 eV, or about 50%), and in a sixth only one of them found a minimum with the molecule whole. So a lower structure is missed in a few per cent or more. In 25 cases, 1.3 to 2 times the area moved the energy by 0.02 eV on average (1%), and 0.19 at most. In 27 cases on nine crystalline faces, a slab half as thick again moved it by 0.01 eV on average (1%) and 0.08 at most, but on rutile TiO₂(110) the thickness moved it by up to 0.3 eV (12%).", "notes": ["Binding on this face changes with the number of layers. On the bare slab, split water is bound about 0.1 eV (6%) more weakly than with five or six."], "adsorption_energy_eV": {"r²SCAN+rVV10": -0.24, "rev-vdW-DF2": -0.17, "RPBE-D3": -0.13, "HSE06-D3": -0.24, "ωB97M-V": -0.26}, "agreement": "The 5 functionals agree on the sign. They span 0.13 eV, or 54% of r²SCAN+rVV10's value.", "lower_product_from_another_start": {"about": "So in r²SCAN+rVV10 the whole adsorbate is at best metastable. The barrier to this wasn't calculated and may be high, and other products may lie lower.", "binding": "It is split into H (bonded to the surface's O) and H (bonded to the surface's Sn). Within the adsorbate 1 H–H bond opened.", "energy_from_the_same_zero_eV": {"r²SCAN+rVV10": -1.33, "rev-vdW-DF2": -1.06, "RPBE-D3": -0.94, "HSE06-D3": -1.45, "ωB97M-V": -1.5}}, "in_r²SCAN+rVV10": {"geometry": {"about": "A bond here is a distance within 0.4 Å of the sum of two covalent radii, or 0.3 Å with H.", "binding": "No atom of it is within bonding distance of the surface, and it has no ordinary hydrogen bond.", "pair_that_comes_nearest_to_a_bond_ang": {"adsorbate H to surface Sn": 2.52}, "height_of_its_lowest_H_over_the_outermost_O_ang": 0.95, "its_most_changed_bonds_free_and_adsorbed_ang": {"H–H": [[0.741, 0.755]]}, "largest_move_in_the_slab_but_for_H_ang": {"O": 0.04}, "shortest_distance_to_its_periodic_images_ang": 11.29}, "parts_of_the_energy_eV": {"straining_the_slab": 0.01, "straining_the_adsorbate": 0.0, "joining_the_two_in_those_shapes": -0.25}, "rVV10's_term_within_the_whole_eV": -0.06, "bader_charges_e": {"net_on_the_adsorbate's_atoms": 0.03}, "dipole_of_the_free_adsorbate_debye": 0.0, "shift_of_the_vacuum_level_on_adsorption_eV": -0.14, "vibrations": {"about": "Harmonic and unscaled. The slab is fixed. Modes against the surface are rough, and those under 100 cm⁻¹ aren't listed.", "free_per_cm": [4434], "adsorbed_per_cm": [4218, 689, 362, 315, 236, 137], "change_of_zero_point_energy_on_adsorption_eV": 0.09}, "structure": {"about": "In Å, from the slab's nearest atom, with z along the outward normal.", "cell_ang": [[11.709, 0.0, 0.0], [4.018, 10.997, 0.0], [0.0, 0.0, 30.0]], "adsorbate": ["H -0.22 0.30 2.50", "H 0.22 -0.31 2.50"], "nearest_atoms_of_the_slab": ["Sn 0.00 0.00 0.00", "O -2.03 0.10 0.25", "O 2.03 -0.10 0.25", "O -0.60 -1.94 0.25", "O 0.60 1.94 0.25", "O 1.90 -2.72 1.55", "O -1.90 2.72 1.55", "Sn 3.23 -1.83 0.38", "Sn 0.61 -3.66 0.38", "Sn -3.23 1.83 0.38"]}}, "orbital_levels_from_the_vacuum_eV": {"about": "A thin slab's edges differ from a thick crystal's, and may be those of either face. An empty level within 1.2 eV of the vacuum is left out.", "r²SCAN+rVV10": {"clean_slab_over_the_whole_zone": {"highest_filled": -7.83, "lowest_empty": -6.4}, "free_adsorbate": {"highest_filled": -10.78}, "with_the_adsorbate_on_the_mesh": {"highest_filled": -7.71, "lowest_empty": -6.24, "shares_of_those_on_the_adsorbate": [0.0, 0.0]}}, "HSE06": {"clean_slab_over_the_whole_zone": {"highest_filled": -8.64, "lowest_empty": -6.22}, "free_adsorbate": {"highest_filled": -11.59}, "with_the_adsorbate_on_the_mesh": {"highest_filled": -8.53, "lowest_empty": -6.07, "shares_of_those_on_the_adsorbate": [0.0, 0.0]}}}, "runs_below": "They are those on the slab with its adsorbate, and any that ran out of memory. The references' had like inputs, and are left out with their warnings. The first steps were stopped after six on purpose, which the DFT code can call a failure.", "run_times": ["search for poses with the learned potential PET-MAD-S 1.6.0 and D3 (146 atoms): 734 s on 16 vCPUs (AMD EPYC).", "r²SCAN+rVV10 first steps from several poses in the DFT code, 3 runs (146 atoms): 447 to 1,126 s each on 8 vCPUs (Intel Xeon).", "r²SCAN+rVV10 relaxation, 3 runs (146 atoms): 123 to 244 s each on 8 vCPUs (AMD EPYC, Intel Xeon).", "relaxations with a learned potential, and not DFT (146 atoms): 19 s on one shared H100.", "r²SCAN+rVV10 forces at displaced structures, for vibrations, in the DFT code (146 atoms): 790 s on 8 vCPUs (Intel Xeon).", "r²SCAN+rVV10 single point, 2 runs (146 atoms): 159 to 270 s each on 8 vCPUs (AMD EPYC).", "rev-vdW-DF2 and RPBE single points, 2 runs (146 atoms): 38 to 68 s each on 8 vCPUs (AMD EPYC).", "HSE06 single point, 2 runs (146 atoms): 347 to 1,369 s each on 8 vCPUs (AMD EPYC, Intel Xeon).", "ωB97M-V single point, 2 runs (146 atoms): 1,147 to 1,311 s each on 8 vCPUs (AMD EPYC)."]}